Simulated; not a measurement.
{"formula": "Y2Ag3ScTe6", "space_group": "C2/m", "property": "refractive index and optical absorption", "method": {"name": "r²SCAN+rVV10 by independent particles, moved to HSE06's gap, without excitons, local fields, phonons or spin–orbit coupling", "program": "dft", "known_error": "In our tests on 54 crystals with direct gaps over 1.2 eV, it missed the refractive index measured below the gap by 3% on average, while Abbe numbers were about a quarter too high, and absorption near the edge was often only half the measured."}, "notes": ["If p, d or f levels of Te form a band edge, spin–orbit coupling mixes them, which can brighten a weak or forbidden transition, though not one that parity forbids.", "The onsets share the error of HSE06's gap. In our tests on 80 compounds of Cu or Ag, HSE06 missed the measured gap by 0.35 eV on average, and was usually too narrow.", "Coordinates of k are in the reciprocal axes of the conventional cell.", "The remaining notes are on the crystal's structure and ground state.", "r²SCAN+rVV10 puts Cu's and Ag's filled d levels too high, so such a compound's gap is typically 0.6 to 1.1 eV too narrow, and can close.", "With spin–orbit coupling a gap in r²SCAN+rVV10 is usually too narrow, so it needn't be nearer the real one than the gap without."], "caution": "Some of these results are doubtful; see the notes after them.", "structure": {"cell": {"a": 18.908, "b": 4.291, "c": 8.459, "beta": 102.52}, "sites": [["Ag", "2a", 0, 0, 0], ["Ag", "4i", 0.3103, 0, 0.6953], ["Y", "4i", 0.3303, 0, 0.1885], ["Sc", "2c", 0, 0, 0.5], ["Te", "4i", 0.159, 0, 0.5479], ["Te", "4i", 0.1625, 0, 0.0707], ["Te", "4i", 0.4966, 0, 0.2573]], "relaxed_in": "r²SCAN+rVV10", "starting_structure": "a calculated one from the Alexandria database"}, "values": {"refractive_index_at_long_wavelengths": 3.18, "electronic_permittivity": 10.1, "refractive_index_at_589_nm": 4.05, "refractive_index_at_589_nm_by_polarisation": {"at 34° from a": 3.7, "at 46° from c": 4.16, "along b": 4.28}, "birefringence_at_long_wavelengths": 0.163, "birefringence_at_589_nm": 0.586, "abbe_number": null, "onset_of_direct_absorption_at_1_per_μm_eV": 1.93, "onset_above_band_gap_eV": 0.76, "onset_of_direct_absorption_at_10_per_μm_eV": 2.2, "direct_absorption_at_589_nm_per_μm": 7.2, "efficiency_of_an_ideal_solar_cell_0.5_μm_thick_by_direct_absorption_percent": 13.8}, "ground_state": {"method": "r²SCAN+rVV10", "program": "dft", "energy_above_hull_meV_per_atom": 64, "magnetic_order": "none"}, "notes_on_the_results": {"notes": ["Every transition is moved up by 0.49 eV, which makes the least direct gap 1.65 eV, as in HSE06. The band gap in HSE06 is 1.17 eV, and without phonons nothing is absorbed between the two.", "The transition across r²SCAN+rVV10's least direct gap, at the zone-boundary point k = (1, 0, −0.5), is weak: its Kane energy 2|p|²/m is 0.06 eV, as a mean over polarisations. The first transition at that point whose mean Kane energy is 1 eV or more lies 0.31 eV higher.", "The polarisations' onsets lie close together: their spread, from where one reaches 1 per μm to where all do, is 0.05 eV.", "Up to 9 eV, the mean ε₂, smoothed by 0.1 eV, has peaks of 12 at 2.7 eV and 14 at 4.2 eV.", "Light of 589 nm lies above the direct gap, so the index there is the real part of a complex one, which we haven't tested and which can change fast with the wavelength. The mean index rises by 0.4288 from 656 to 486 nm, for an Abbe number of 7.1, which doesn't count, since the crystal absorbs at or near those wavelengths.", "Sunlight (AM1.5G) offers 41.5 mA/cm² above the band gap of 1.17 eV, of which a film 500 nm thick on a mirror, with no reflection at its front, absorbs 17.6 by direct transitions. With only the radiative loss of a perfect absorber with that gap, a film's efficiency would be 13.8%. With so indirect a gap a real film also absorbs with a phonon's help, as silicon does, and could be far more efficient.", "Spin–orbit coupling, which is left out, narrows the least direct gap by 0.24 eV, and may move the onsets by as much. The absorption at 589 nm could then be much stronger."]}, "run_times": {"this_property": ["HSE06 single point with band energies (12 atoms, 64 k-points, bands at 7 k-points): 36 s on 16 vCPUs (AMD EPYC).", "HSE06 single point (12 atoms, 64 k-points): 37 s on 16 vCPUs (AMD EPYC).", "r²SCAN+rVV10 single point with independent-particle optics (12 atoms, 120 k-points, 60-point k-mesh for the optics, 168 bands, k·p interpolation between the k-points): 36 s on 16 vCPUs (AMD EPYC).", "r²SCAN+rVV10 single point with independent-particle optics (12 atoms, 120 k-points, 1 k-point for the optics, 34 empty bands): 20 s on 16 vCPUs (AMD EPYC).", "Together these used 34 vCPU-minutes."]}}